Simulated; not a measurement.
{"material": "Au(001) on Ta₂Si(112) (CuAl₂ structure)", "family": "metal films on silicides and a germanide", "design": {"metal": "Au(001)", "substrate": "Ta2Si(112)"}, "interface": "Au(001) on Ta₂Si(112) (CuAl₂ structure)", "metal_structure": "fcc", "model": "A clean film on a clean face, at 0 K. It is strained to a common cell with at least six of its atoms to a layer, and never to a smaller one or a multiple of that, even where the two lattices match, so it usually meets the face at many different sites. The work of adhesion is the work to part them, or twice the metal's surface energy if that is less. The contact angle follows from it by the Young–Dupré equation.", "method": "r²SCAN+rVV10 with PAW at 450 eV, in the DFT code. The learned potential PET-MAD searched for the face's reconstruction and the film's placing, and DFT relaxed the lowest that it found, with the ceramic's lower half held and the film's outer layers rigid. There is no dipole correction. Each material's crystal and surface energy, and an insulator's band edges, were calculated once beforehand, and aren't among this design's timed runs.", "check_against_measurements": {"summary": "No measurement of wetting was found for these crystals, so the values are unchecked. On insulating oxides and halides, the same method's changes were 0.73 J/m² off, against 0.84 for predicting none.", "properties": {}}, "work_of_adhesion_J_per_m2": 2.79, "work_to_part_J_per_m2": 3.4, "work_to_part_before_sides_relax_J_per_m2": 3.88, "work_to_part_by_PET_MAD_J_per_m2": 3.0, "given_back_as_sides_relax_J_per_m2": {"film": 0.32, "ceramic": 0.16}, "contact_angle_degrees": 0, "metal_surface_energy_J_per_m2": 1.39, "ceramic_surface_energy_mean_of_both_faces_J_per_m2": 2.95, "first_layer_above_highest_ceramic_atom_angstrom": 1.58, "first_layer_to_nearest_ceramic_atom": {"Au–Ta": {"least_angstrom": 2.65, "mean_angstrom": 2.79, "film_atoms": 15, "film_atoms_near_the_least": 15, "near_means_within_angstrom": 0.35}, "Au–Si": {"least_angstrom": 2.44, "mean_angstrom": 2.86, "film_atoms": 15, "film_atoms_near_the_least": 9, "near_means_within_angstrom": 0.35}}, "in_the_top_angstrom_of_a_cell_of_the_bare_face": "4 Ta and 2 Si", "area_angstrom2": 131.3, "film_principal_strains": [0.0405, 0.0004], "angle_as_laid_between_film_shortest_in_plane_bond_and_face_shortest_repeat_degrees": 0.0, "k_mesh": [3, 2, 1], "crystals": ["Ta₂Si is indexed in I4/mcm, with a = 6.153 Å, c = 5.041 Å, as DFT relaxed it. It started from the Materials Project's entry mp-2783, which PET-MAD relaxed first."], "structure_relaxed_by_PET_MAD": {"cell_angstrom": [[-8.702, 0.0, 0.0], [0.0, -15.084, 0.0], [0.0, 0.0, 26.318]], "elements": ["Ta", "Ta", "Ta", "Ta", "Ta", "Ta", "Ta", "Ta", "Ta", "Si", "Si", "Si", "Si", "Si", "Si", "Ta", "Ta", "Ta", "Ta", "Ta", "Ta", "Si", "Si", "Si", "Ta", "Ta", "Ta", "Ta", "Ta", "Ta", "Si", "Si", "Si", "Ta", "Ta", "Ta", "Ta", "Ta", "Ta", "Ta", "Ta", "Ta", "Si", "Si", "Si", "Si", "Si", "Si", "Ta", "Ta", "Ta", "Ta", "Ta", "Ta", "Ta", "Ta", "Ta", "Si", "Si", "Si", "Ta", "Ta", "Ta", "Ta", "Ta", "Ta", "Si", "Si", "Si", "Ta", "Ta", "Ta", "Au", "Au", "Au", "Au", "Au", "Au", "Au", "Au", "Au", "Au", "Au", "Au", "Au", "Au", "Au", "Au", "Au", "Au", "Au", "Au", "Au", "Au", "Au", "Au", "Au", "Au", "Au", "Au", "Au", "Au", "Au", "Au", "Au", "Au", "Au", "Au", "Au", "Au", "Au", "Au", "Au", "Au", "Au", "Au", "Au", "Au", "Au", "Au", "Au", "Au", "Au", "Au", "Au", "Au", "Au", "Au", "Au", "Au", "Au", "Au"], "positions_angstrom": [[-6.525, -9.449, 5.5], [-6.525, -4.421, 5.5], [-6.525, -14.477, 5.5], [-0.762, -5.545, 5.949], [-0.762, -0.516, 5.949], [-0.762, -10.573, 5.949], [-3.586, -5.543, 5.953], [-3.586, -0.515, 5.953], [-3.586, -10.571, 5.953], [-4.317, -8.101, 5.599], [-4.317, -3.073, 5.599], [-4.317, -13.13, 5.599], [-0.033, -8.103, 5.601], [-0.033, -3.074, 5.601], [-0.033, -13.131, 5.601], [-6.526, -6.91, 6.502], [-6.526, -1.881, 6.502], [-6.526, -11.938, 6.502], [-2.176, -8.184, 7.152], [-2.176, -3.156, 7.152], [-2.176, -13.212, 7.152], [-0.003, -6.916, 7.974], [-0.003, -1.888, 7.974], [-0.003, -11.944, 7.974], [-5.096, -9.398, 7.954], [-5.096, -4.37, 7.954], [-5.096, -14.426, 7.954], [-7.957, -9.398, 7.955], [-7.957, -4.37, 7.955], [-7.957, -14.426, 7.955], [-4.348, -6.916, 7.974], [-4.348, -1.888, 7.974], [-4.348, -11.945, 7.974], [-2.175, -5.614, 8.684], [-2.175, -0.586, 8.684], [-2.175, -10.642, 8.684], [-6.525, -7.003, 9.471], [-6.527, -1.942, 9.459], [-6.526, -12.019, 9.476], [-0.781, -8.19, 10.139], [-0.788, -3.158, 10.131], [-0.778, -13.22, 10.159], [-4.375, -5.669, 10.131], [-4.352, -0.63, 10.151], [-4.364, -10.678, 10.144], [-8.681, -5.67, 10.125], [-8.697, -0.631, 10.147], [-8.691, -10.679, 10.16], [-3.576, -8.19, 10.132], [-3.567, -3.162, 10.136], [-3.572, -13.216, 10.163], [-6.527, -9.401, 11.008], [-6.533, -4.371, 10.851], [-6.525, -14.446, 10.937], [-2.177, -5.707, 11.497], [-2.166, -0.725, 11.617], [-2.18, -10.673, 11.6], [-8.655, -9.453, 12.476], [-8.726, -4.476, 12.321], [-8.72, -14.552, 12.423], [-5.077, -6.979, 12.309], [-5.069, -1.972, 12.296], [-5.122, -11.993, 12.26], [-7.959, -6.964, 12.314], [-7.945, -1.986, 12.273], [-7.978, -12.01, 12.304], [-4.401, -9.468, 12.459], [-4.365, -4.447, 12.335], [-4.311, -14.535, 12.425], [-2.182, -8.122, 12.694], [-2.189, -3.172, 12.863], [-2.162, -13.119, 12.717], [-12.28, -11.047, 14.416], [-12.562, -8.109, 14.819], [-11.864, -5.534, 14.223], [-12.329, -1.732, 14.683], [-12.418, -13.872, 14.847], [-9.505, -10.912, 14.427], [-9.256, -7.776, 14.794], [-9.196, -4.78, 14.752], [-9.438, -1.613, 14.601], [-9.203, -13.76, 14.813], [-15.234, -11.074, 14.535], [-15.214, -7.264, 14.634], [-15.205, -4.416, 13.724], [-15.224, -1.708, 14.676], [-15.175, -14.042, 13.84], [-13.779, -12.333, 16.73], [-13.845, -9.433, 16.768], [-13.681, -6.214, 16.72], [-13.742, -3.359, 16.618], [-13.788, -0.3, 16.768], [-10.843, -12.306, 16.717], [-10.844, -9.369, 16.681], [-10.826, -6.331, 16.736], [-10.863, -3.336, 16.624], [-10.841, -0.283, 16.76], [-7.915, -12.285, 16.759], [-7.926, -9.371, 16.666], [-7.9, -6.262, 16.822], [-7.892, -3.27, 16.708], [-7.922, -0.26, 16.743], [-12.293, -10.834, 18.768], [-12.293, -7.817, 18.768], [-12.293, -4.8, 18.768], [-12.293, -1.783, 18.768], [-12.293, -13.851, 18.768], [-9.393, -10.834, 18.768], [-9.393, -7.817, 18.768], [-9.393, -4.8, 18.768], [-9.393, -1.783, 18.768], [-9.393, -13.851, 18.768], [-15.194, -10.834, 18.768], [-15.194, -7.817, 18.768], [-15.194, -4.8, 18.768], [-15.194, -1.783, 18.768], [-15.194, -13.851, 18.768], [-13.744, -12.342, 20.818], [-13.744, -9.325, 20.818], [-13.744, -6.308, 20.818], [-13.744, -3.292, 20.818], [-13.744, -0.275, 20.818], [-10.843, -12.342, 20.818], [-10.843, -9.325, 20.818], [-10.843, -6.308, 20.818], [-10.843, -3.292, 20.818], [-10.843, -0.275, 20.818], [-7.942, -12.342, 20.818], [-7.942, -9.325, 20.818], [-7.942, -6.308, 20.818], [-7.942, -3.292, 20.818], [-7.942, -0.275, 20.818]]}, "structure_relaxed_by_DFT": {"cell_angstrom": [[-8.702, 0.0, 0.0], [0.0, -15.084, 0.0], [0.0, 0.0, 26.318]], "elements": ["Ta", "Ta", "Ta", "Ta", "Ta", "Ta", "Ta", "Ta", "Ta", "Si", "Si", "Si", "Si", "Si", "Si", "Ta", "Ta", "Ta", "Ta", "Ta", "Ta", "Si", "Si", "Si", "Ta", "Ta", "Ta", "Ta", "Ta", "Ta", "Si", "Si", "Si", "Ta", "Ta", "Ta", "Ta", "Ta", "Ta", "Ta", "Ta", "Ta", "Si", "Si", "Si", "Si", "Si", "Si", "Ta", "Ta", "Ta", "Ta", "Ta", "Ta", "Ta", "Ta", "Ta", "Si", "Si", "Si", "Ta", "Ta", "Ta", "Ta", "Ta", "Ta", "Si", "Si", "Si", "Ta", "Ta", "Ta", "Au", "Au", "Au", "Au", "Au", "Au", "Au", "Au", "Au", "Au", "Au", "Au", "Au", "Au", "Au", "Au", "Au", "Au", "Au", "Au", "Au", "Au", "Au", "Au", "Au", "Au", "Au", "Au", "Au", "Au", "Au", "Au", "Au", "Au", "Au", "Au", "Au", "Au", "Au", "Au", "Au", "Au", "Au", "Au", "Au", "Au", "Au", "Au", "Au", "Au", "Au", "Au", "Au", "Au", "Au", "Au", "Au", "Au", "Au", "Au"], "positions_angstrom": [[-6.525, -9.449, 5.5], [-6.525, -4.421, 5.5], [-6.525, -14.477, 5.5], [-0.762, -5.545, 5.949], [-0.762, -0.516, 5.949], [-0.762, -10.573, 5.949], [-3.586, -5.543, 5.953], [-3.586, -0.515, 5.953], [-3.586, -10.571, 5.953], [-4.317, -8.101, 5.599], [-4.317, -3.073, 5.599], [-4.317, -13.13, 5.599], [-0.033, -8.103, 5.601], [-0.033, -3.074, 5.601], [-0.033, -13.131, 5.601], [-6.526, -6.91, 6.502], [-6.526, -1.881, 6.502], [-6.526, -11.938, 6.502], [-2.176, -8.184, 7.152], [-2.176, -3.156, 7.152], [-2.176, -13.212, 7.152], [-0.003, -6.916, 7.974], [-0.003, -1.888, 7.974], [-0.003, -11.944, 7.974], [-5.096, -9.398, 7.954], [-5.096, -4.37, 7.954], [-5.096, -14.426, 7.954], [-7.957, -9.398, 7.955], [-7.957, -4.37, 7.955], [-7.957, -14.426, 7.955], [-4.348, -6.916, 7.974], [-4.348, -1.888, 7.974], [-4.348, -11.945, 7.974], [-2.175, -5.614, 8.684], [-2.175, -0.586, 8.684], [-2.175, -10.642, 8.684], [-6.524, -6.973, 9.463], [-6.527, -1.92, 9.46], [-6.527, -11.981, 9.471], [-0.755, -8.194, 10.141], [-0.76, -3.158, 10.134], [-0.751, -13.222, 10.166], [-4.364, -5.654, 10.149], [-4.347, -0.626, 10.153], [-4.36, -10.675, 10.175], [-8.686, -5.66, 10.14], [-8.702, -0.626, 10.155], [-8.692, -10.67, 10.176], [-3.597, -8.196, 10.144], [-3.585, -3.157, 10.138], [-3.595, -13.222, 10.167], [-6.526, -9.397, 10.968], [-6.529, -4.365, 10.842], [-6.524, -14.433, 10.852], [-2.173, -5.633, 11.531], [-2.17, -0.692, 11.62], [-2.173, -10.642, 11.619], [-8.645, -9.429, 12.482], [-8.701, -4.424, 12.338], [-8.724, -14.52, 12.41], [-5.114, -6.946, 12.29], [-5.085, -1.932, 12.299], [-5.115, -12.003, 12.303], [-7.947, -6.931, 12.306], [-7.951, -1.939, 12.291], [-7.943, -11.986, 12.305], [-4.407, -9.448, 12.48], [-4.374, -4.393, 12.353], [-4.319, -14.526, 12.403], [-2.176, -8.068, 12.647], [-2.175, -3.125, 12.9], [-2.176, -13.087, 12.712], [-12.267, -10.919, 14.41], [-12.578, -8.066, 14.713], [-11.988, -5.417, 14.28], [-12.327, -1.591, 14.646], [-12.605, -13.742, 14.747], [-9.47, -10.839, 14.413], [-9.246, -7.81, 14.725], [-9.238, -4.865, 14.686], [-9.475, -1.483, 14.571], [-9.163, -13.689, 14.753], [-15.227, -11.053, 14.526], [-15.228, -7.273, 14.63], [-15.202, -4.45, 13.716], [-15.236, -1.774, 14.69], [-15.246, -14.258, 13.678], [-13.792, -12.272, 16.692], [-13.855, -9.39, 16.652], [-13.69, -6.192, 16.647], [-13.738, -3.359, 16.514], [-13.814, -0.246, 16.678], [-10.862, -12.28, 16.577], [-10.865, -9.338, 16.586], [-10.83, -6.326, 16.637], [-10.885, -3.316, 16.488], [-10.874, -0.17, 16.65], [-7.926, -12.257, 16.695], [-7.924, -9.36, 16.585], [-7.916, -6.235, 16.747], [-7.957, -3.258, 16.62], [-7.93, -0.221, 16.654], [-12.305, -10.794, 18.619], [-12.305, -7.777, 18.619], [-12.305, -4.76, 18.619], [-12.305, -1.743, 18.619], [-12.305, -13.811, 18.619], [-9.404, -10.794, 18.619], [-9.404, -7.777, 18.619], [-9.404, -4.76, 18.619], [-9.404, -1.743, 18.619], [-9.404, -13.811, 18.619], [-15.205, -10.794, 18.619], [-15.205, -7.777, 18.619], [-15.205, -4.76, 18.619], [-15.205, -1.743, 18.619], [-15.205, -13.811, 18.619], [-13.755, -12.302, 20.669], [-13.755, -9.285, 20.669], [-13.755, -6.268, 20.669], [-13.755, -3.252, 20.669], [-13.755, -0.235, 20.669], [-10.854, -12.302, 20.669], [-10.854, -9.285, 20.669], [-10.854, -6.268, 20.669], [-10.854, -3.252, 20.669], [-10.854, -0.235, 20.669], [-7.954, -12.302, 20.669], [-7.954, -9.285, 20.669], [-7.954, -6.268, 20.669], [-7.954, -3.252, 20.669], [-7.954, -0.235, 20.669]]}, "work_of_adhesion_is_capped": "The calculated work to part is larger than the metal's own work of cohesion, so the work of adhesion is the latter. The work to part is the interface's, and a margin of under about 0.1 J/m² doesn't settle which would break first.", "notes_on_the_results": {"warnings": ["The ceramic's top, from which the height is taken, is at its highest Ta, and 0.27 Å above the bare face's. Of the atoms in its outer 1 Å, 7 of 9 Ta have risen by 0.10 to 0.28 Å and 4 of 6 Si have sunk by 0.12 to 0.19 Å. The rest have kept their heights within 0.1 Å."]}, "run_times": ["search of a film's placings with PET-MAD (132 atoms): 67 s on 16 vCPUs (Intel Xeon).", "r²SCAN+rVV10 relaxation of a slab, 5 runs (60 to 132 atoms): 44 to 1,462 s each on 16 vCPUs (AMD EPYC, Intel Xeon)."]}